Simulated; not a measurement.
{"material": "amorphous Si₂₀Ge₁₄Se₅₀S₁₆", "nominal_atomic_percent": {"Ge": 14.0, "S": 16.0, "Se": 50.0, "Si": 20.0}, "how_its_cells_were_made": "A learned potential (a NEP) cooled 6 melts of about 100 atoms (starting temperature 1200 K) at 0.7 K/ps, under 0.3 GPa, and another, PET-MAD, annealed them. VASP, in r²SCAN+rVV10 without spin, then relaxed each glass's atoms and volume at 0 K. The melts were cooled under a load, which was chosen to bring six trial glasses near their measured densities. So fast a quench leaves more disorder than a real glass has, and the composition may really crystallise or unmix.", "cells": 6, "density": {"method": "The volume that VASP's r²SCAN+rVV10 gave after the learned potential's quench.", "known_error": "It was about 4% under the measured density in 32 chalcogenide glasses and films.", "g_per_cm3": 3.25}, "thermal_conductivity": {"method": "Calculated by the harmonic theory of Allen and Feldman, in r²SCAN+rVV10 without spin, by our plane-wave PAW DFT code. That relaxed each cell's atoms again at its volume, to 0.003 eV/Å, and found its force constants by perturbation theory, at 300 eV and Γ. They were interpolated to 4×4×4 wavevectors, with the long-ranged forces of the Born charges. A mode's diffusivity sums its couplings to the others by the heat flux, and we gave that sum's delta function a Gaussian's standard deviation of 0.53 to 0.55 meV, which is four spacings of the lower half of the modes. The modes have Bose–Einstein statistics, and the structure is frozen at every temperature. Anharmonicity, the long free paths of sound waves, any electrons' heat and a film's interfaces are left out.", "known_error": "It usually reads low, and it failed its check on changes. For about 35 chalcogenide glasses and films at room temperature, it gave a median of about 0.75 of the measured value, and 0.6 to 1.15 for eight in ten. Most bulk selenides read about 0.7, as did Ge₂Sb₂Te₅, the best-measured film, while one laboratory's films and two Te-rich glasses mostly read high. It followed the changes among bulk Ge–Ga–Se glasses, but among like tellurides it did worse than assuming none. Other temperatures are unchecked, and many such glasses soften or crystallise below 600 K.", "numerical_tests": "In tests on about ten chalcogenide cells, another k-point moved the value at 300 K by up to 4%, and the recommended 500 eV by about 1% at most. Leaving out the Born charges' forces lowered it by 2 to 6%. VASP's force constants, with our own sum, gave 7% more in one cell. Twice the atoms moved GeSe₂'s by −1 ± 3%.", "cautions": ["Some of these results are doubtful; see the notes after them."], "at_300_k_w_per_m_k": 0.15, "its_standard_error_over_the_cells": 0.009, "by_cell_at_300_k_w_per_m_k": {"1": 0.137, "2": 0.16, "3": 0.17, "4": 0.14, "5": 0.172, "6": 0.12}, "thermal_diffusivity_at_300_k_mm2_per_s": 0.125, "by_temperature_w_per_m_k": {"100 K": 0.127, "150 K": 0.138, "200 K": 0.144, "250 K": 0.148, "300 K": 0.15, "400 K": 0.152, "500 K": 0.153, "600 K": 0.154}, "notes_on_the_results": {"cautions": ["In cell 6, some interpolated modes away from Γ are imaginary, and are left out.", "In cell 4, halving or doubling the Gaussian changes the value at 300 K by 10%."]}}, "minimum_thermal_conductivity": {"method": "Cahill and Pohl's formula, for comparison, with the speeds of sound from Voigt's averages of VASP's r²SCAN+rVV10 elastic constants. For those a learned potential proposed how the ions follow a strain.", "known_error": "It reads high. For about 35 chalcogenides, the value at 300 K was a median 1.3 times the measured one, and 1.1 to 2.1 for eight in ten. Such cells' Young's moduli average about 14% under the measured ones, so the speeds are probably a little low.", "longitudinal_and_transverse_speeds_km_per_s": [2.4, 1.32], "at_300_k_w_per_m_k": 0.28, "at_high_temperature_w_per_m_k": 0.29}, "thermodynamics": {"method": "Our harmonic sums over the same r²SCAN+rVV10 modes of our DFT code, at constant volume.", "known_error": "They weren't checked against measurements. They leave out anharmonicity, expansion, the glass transition and the configurational entropy.", "heat_capacity_j_per_g_k": {"100 K": 0.232, "150 K": 0.292, "200 K": 0.329, "250 K": 0.353, "300 K": 0.368, "400 K": 0.386, "500 K": 0.395, "600 K": 0.4}, "vibrational_entropy_at_300_k_j_per_k_and_mole_of_atoms": 34.4, "zero_point_energy_mev_per_atom": 39.0}, "vibrations": {"method": "Our sums over the same harmonic r²SCAN+rVV10 modes and Allen–Feldman diffusivities of our DFT code, with the cells pooled. A participation ratio is 1 where all atoms share a mode's energy equally.", "known_error": "They weren't checked against measurements. In four cells of various glasses, VASP's wavenumbers agreed within about 5 cm⁻¹ (root mean square). So small a cell describes the lowest band poorly, and overstates a localised mode's participation ratio.", "columns": ["per cent of the modes", "their mean diffusivity in mm²/s", "per cent of the conductivity at 300 K", "their mean participation ratio at Γ", "per cent of the infrared intensity at Γ, by the Born charges of every cell"], "by_wavenumber_per_cm": {"0 to 50": [11.8, 0.345, 36.5, 0.37, 0.3], "50 to 100": [19.5, 0.188, 32.5, 0.38, 1.3], "100 to 150": [15.5, 0.116, 15.7, 0.35, 1.9], "150 to 200": [9.3, 0.075, 6.0, 0.23, 2.5], "200 to 250": [8.5, 0.026, 1.8, 0.14, 4.6], "250 to 300": [9.1, 0.027, 2.0, 0.11, 12.8], "300 to 350": [4.4, 0.012, 0.4, 0.07, 5.5], "350 to 400": [5.5, 0.036, 1.4, 0.07, 19.8], "400 to 450": [6.0, 0.046, 1.8, 0.07, 21.1], "450 to 500": [5.9, 0.047, 1.6, 0.08, 19.5], "500 to 550": [2.9, 0.024, 0.4, 0.05, 8.1], "550 to 600": [1.5, 0.008, 0.1, 0.05, 2.5]}}, "dielectric_response": {"method": "Perturbation theory in r²SCAN+rVV10 by our DFT code, on one shifted k-point, with the ions' part from the harmonic modes at Γ. One soft mode can dominate that part in a cell, so these are medians over every cell.", "known_error": "These weren't checked against measurements, and defect levels in a quenched cell's gap can inflate them. In 99 chalcogenide cells the electronic constant was a median 6% above that of a method in VASP, and the static one 9%. In cell 4, the program warned that the k-points may be too few for this response.", "electronic_dielectric_constant": 4.86, "static_dielectric_constant": 6.86, "mean_born_charges_e": {"Ge": 2.26, "S": -1.4, "Se": -1.1, "Si": 2.3}}, "run_times": ["r²SCAN+rVV10 relaxation, perturbation theory with a field and Allen–Feldman sums in our DFT code, 6 runs (100 atoms): 682 to 1,042 s each on 16 vCPUs (AMD EPYC)."]}